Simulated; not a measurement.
{"material": "amorphous SiO₂/largely crystalline HfO₂ with an oxide layer of 75% Ca and 25% Nb", "family": "dipole layers between amorphous silica and largely crystalline hafnia", "design": {"dopant": "Nb", "codopant": "Ca", "share": 75}, "added_cations_1e14_per_cm2": {"Ca": 5.44, "Nb": 1.81}, "method": "Learned potentials made this structure. NEP89 quenched the two films, and PET-MAD relaxed them, and then, with every mass set to 25 u, melted the middle of the stack at 5000 K, held it at 3200 K for 4.5 ps, cooled it to 1400 K in 9 ps and then to 100 K, and relaxed it. r²SCAN at 500 eV (PAW, Γ point, dipole correction) then relaxed it for up to 12 steps, towards 0.12 eV/Å. Atoms tagged 0 stayed where the potentials put them, and those tagged 2 moved as one body. The undoped stacks' and crystalline oxides' values were calculated beforehand in the DFT code, with the same PAW files. A threshold shift is the vacuum step of a blank, which is the same stack with a layer of HfO₂, less this stack's.", "check_against_measurements": "This method missed its check: for six elements, differences between mean shifts were 0.32 V off, where 0.25 was allowed and predicting no change gives 0.44. That supports a large change's direction, and not its size. The other quantities are unchecked. No measured shift was compared for Ca. No measured shift was compared for Nb.", "limits": "There is no silicon channel, gate metal or fixed charge, and the layer was put at the interface by hand. The potentials have no explicit long-range electrostatics. PET-MAD's energies favour large dipoles more than r²SCAN's do, so it probably exaggerates differences between layers. The slab's free faces can set its gap. The melt's height is fixed by an assumed volume for each oxide, which the added thickness mostly repeats.", "note": "This is one small glass. Its step scatters from glass to glass by 0.6 to 1.2 V, depending on the layer, so only the mean of many is a prediction. A state's shares are as the DFT code divides it among the atoms, and another division would give other shares.", "zero_of_the_shifts": "The blank only adds HfO₂ to HfO₂, which should shift nothing, yet its vacuum step lies 0.26 ± 0.05 V from that of the stack with no layer, for an unknown cause. So the zero of these shifts is unsure by about that much, and those from the blank were mostly more negative than the measured ones.", "threshold_shift_of_all_cells_V": {"mean": -0.777, "standard_error": 0.077, "cells": 128, "mean_from_the_stack_with_no_layer": -0.513}, "r2SCAN": {"vacuum_step_hafnia_less_silica_eV": -0.358, "slab_gap_eV": 3.312, "highest_filled_state_shares": {"O": 0.95, "Si": 0.0, "Hf": 0.05, "Ca": 0.0, "Nb": 0.0}, "lowest_empty_state_shares": {"O": 0.33, "Si": 0.01, "Hf": 0.04, "Ca": 0.03, "Nb": 0.6}, "threshold_shift_V": -1.433, "largest_force_left_eV_per_angstrom": 0.067, "dopants": {"Ca": {"effective_coordination_number": 5.48, "oxygen_bond_angstrom": 2.385, "share_of_its_oxygens_on_Si": 0.29, "share_of_its_oxygens_on_Hf": 0.76}, "Nb": {"effective_coordination_number": 4.75, "oxygen_bond_angstrom": 1.911, "share_of_its_oxygens_on_Si": 0.1, "share_of_its_oxygens_on_Hf": 0.8}}, "Si_O_Si_bridges": 45, "oxygens_on_one_Si": 6, "O_O_bonds": 0}, "structure_from_the_learned_potentials": {"cell_angstrom": [10.5, 10.5, 29.0], "elements": "O O Si O Si O Si O O O O Si O Si O O Si O O O O O O Si O O O O Si O O O Si Si Si O O Si O O Si O Si O O Si Si O O Si O Si Si O Si Si O O O O O O O O O O O Si O O Si Si Hf O O Hf O Hf Hf O O O O O O Hf O Hf O O O O O Hf Hf O Hf Hf O O Hf Hf O O Hf Hf Hf O O Hf O Hf O O O O O O Hf Hf O O O Hf O Hf O O O O O O O O O O O O Hf O O O Hf Hf O O O O O O O Ca Nb O Ca O Ca O Nb Ca O Ca Ca", "tags": "1110001100010010101011111100111101111010010011000101000010111001101101012222221122122222112122221221112112112121112222121212112111211111211211211111111111111111111", "positions_angstrom": [[6.971, 2.509, 10.335], [3.229, 5.608, 10.039], [2.292, 6.596, 10.939], [10.055, 2.446, 9.041], [4.059, 4.326, 6.091], [10.076, 6.903, 7.882], [4.855, 4.794, 14.121], [8.017, 1.033, 12.34], [9.13, 8.247, 6.004], [6.52, 6.773, 7.846], [8.006, 0.011, 5.936], [4.249, 8.827, 10.642], [5.602, 4.932, 6.025], [1.937, 6.441, 5.783], [1.324, 7.362, 9.835], [5.473, 0.71, 6.673], [7.038, 5.145, 12.06], [7.048, 4.171, 8.078], [8.216, 6.264, 12.13], [9.766, 10.467, 7.789], [9.104, 0.286, 10.211], [5.479, 8.136, 9.893], [3.367, 9.566, 9.511], [2.958, 0.615, 9.393], [4.79, 3.596, 9.5], [3.59, 3.921, 13.745], [3.003, 5.303, 5.245], [2.064, 6.485, 7.408], [9.236, 0.07, 11.799], [7.457, 3.65, 12.581], [2.017, 3.442, 9.322], [5.699, 5.569, 12.911], [3.913, 1.186, 6.517], [7.97, 7.828, 11.691], [6.38, 3.81, 9.527], [6.831, 8.315, 12.733], [4.369, 6.076, 15.062], [9.46, 9.825, 6.299], [6.677, 5.085, 10.487], [7.665, 1.368, 8.13], [1.809, 9.397, 6.04], [7.939, 7.865, 10.052], [6.841, 5.403, 7.022], [6.835, 9.361, 8.049], [9.095, 8.962, 12.171], [0.928, 2.442, 9.918], [6.793, 7.977, 8.904], [0.389, 10.054, 5.515], [3.007, 0.001, 5.808], [4.173, 1.001, 11.984], [3.948, 2.685, 5.799], [3.376, 4.298, 9.136], [1.074, 7.456, 8.243], [0.328, 6.162, 5.478], [9.141, 1.09, 8.805], [9.542, 6.713, 6.356], [4.552, 9.892, 11.891], [3.537, 4.511, 7.572], [3.882, 1.407, 10.462], [5.493, 1.801, 12.486], [1.622, 6.013, 12.225], [3.166, 1.264, 7.963], [1.465, 8.93, 7.603], [0.815, 2.755, 11.51], [3.411, 7.726, 11.474], [2.218, 7.992, 5.278], [0.199, 0.41, 12.382], [6.991, 2.216, 11.94], [8.254, 5.712, 6.243], [1.433, 0.891, 9.814], [6.946, 0.243, 7.179], [1.122, 1.697, 12.713], [9.818, 8.78, 23.318], [2.814, 2.283, 21.749], [8.063, 4.687, 23.744], [8.067, 0.872, 22.229], [9.812, 2.285, 21.746], [4.565, 0.872, 22.232], [4.278, 5.625, 17.152], [8.131, 0.854, 19.997], [2.814, 7.53, 21.733], [1.066, 9.924, 23.75], [6.48, 0.919, 17.489], [8.069, 9.929, 23.75], [9.816, 5.003, 21.93], [6.317, 8.781, 23.322], [6.315, 10.257, 21.94], [1.068, 6.118, 22.212], [3.656, 9.146, 15.257], [8.539, 8.922, 16.671], [4.563, 9.928, 23.755], [6.013, 8.997, 18.192], [9.821, 7.531, 21.73], [2.816, 3.536, 23.331], [6.315, 3.539, 23.326], [8.064, 2.243, 23.702], [2.894, 0.354, 19.456], [9.814, 3.537, 23.328], [9.817, 10.257, 21.934], [8.516, 3.494, 19.215], [5.058, 9.95, 16.554], [2.065, 8.945, 16.459], [4.567, 2.241, 23.706], [9.557, 5.722, 17.591], [6.5, 7.358, 19.402], [1.066, 0.872, 22.228], [10.063, 1.308, 15.783], [0.524, 8.517, 17.806], [1.066, 7.482, 23.688], [9.649, 5.141, 19.494], [1.066, 4.681, 23.746], [9.93, 7.408, 16.602], [0.74, 2.307, 14.152], [8.626, 6.959, 15.052], [6.316, 5.004, 21.924], [8.069, 7.488, 23.684], [6.311, 2.283, 21.746], [2.818, 5.001, 21.932], [2.758, 7.049, 19.54], [8.067, 6.121, 22.21], [1.161, 0.13, 15.849], [4.567, 4.685, 23.746], [5.993, 4.015, 14.985], [2.816, 8.779, 23.32], [9.47, 0.841, 17.755], [8.004, 8.834, 14.565], [1.062, 2.238, 23.703], [8.146, 2.652, 15.941], [8.236, 8.557, 19.468], [5.698, 3.573, 17.524], [6.318, 7.534, 21.732], [2.924, 2.119, 18.3], [2.324, 8.948, 19.645], [0.612, 2.848, 16.823], [0.929, 0.792, 20.06], [6.159, 6.23, 17.711], [4.57, 7.488, 23.684], [4.665, 6.655, 20.063], [7.871, 10.026, 18.242], [2.816, 10.256, 21.937], [0.882, 6.349, 20.04], [4.632, 0.848, 20.139], [4.566, 6.12, 22.211], [9.772, 1.948, 19.454], [0.61, 3.646, 19.426], [7.976, 6.059, 20.097], [1.08, 7.369, 15.478], [3.356, 10.171, 17.606], [2.764, 1.257, 12.825], [2.833, 4.266, 16.341], [4.968, 1.262, 15.47], [6.272, 2.396, 19.511], [6.317, 2.433, 16.203], [8.942, 0.072, 14.682], [1.847, 5.402, 14.289], [3.044, 5.041, 18.723], [10.487, 8.85, 19.974], [3.29, 7.32, 17.525], [1.936, 3.57, 17.968], [7.678, 5.167, 16.301], [6.211, 8.975, 15.238], [4.766, 8.01, 13.68], [2.843, 2.134, 15.189]]}, "structure_after_r2SCAN": {"cell_angstrom": [10.5, 10.5, 29.0], "elements": "O O Si O Si O Si O O O O Si O Si O O Si O O O O O O Si O O O O Si O O O Si Si Si O O Si O O Si O Si O O Si Si O O Si O Si Si O Si Si O O O O O O O O O O O Si O O Si Si Hf O O Hf O Hf Hf O O O O O O Hf O Hf O O O O O Hf Hf O Hf Hf O O Hf Hf O O Hf Hf Hf O O Hf O Hf O O O O O O Hf Hf O O O Hf O Hf O O O O O O O O O O O O Hf O O O Hf Hf O O O O O O O Ca Nb O Ca O Ca O Nb Ca O Ca Ca", "tags": "1110001100010010101011111100111101111010010011000101000010111001101101012222221122122222112122221221112112112121112222121212112111211111211211211111111111111111111", "positions_angstrom": [[6.99, 2.527, 10.323], [3.221, 5.621, 10.029], [2.289, 6.612, 10.935], [10.055, 2.446, 9.041], [4.059, 4.326, 6.091], [10.076, 6.903, 7.882], [4.879, 4.825, 14.095], [8.061, 1.054, 12.317], [9.13, 8.247, 6.004], [6.52, 6.773, 7.846], [8.006, 0.011, 5.936], [4.26, 8.827, 10.633], [5.602, 4.932, 6.025], [1.937, 6.441, 5.783], [1.325, 7.378, 9.829], [5.473, 0.71, 6.673], [7.084, 5.163, 12.05], [7.048, 4.171, 8.078], [8.277, 6.267, 12.094], [9.766, 10.467, 7.789], [9.108, 0.277, 10.198], [5.484, 8.123, 9.889], [3.39, 9.57, 9.496], [2.968, 0.615, 9.394], [4.795, 3.612, 9.504], [3.624, 3.965, 13.66], [3.003, 5.303, 5.245], [2.064, 6.485, 7.408], [9.271, 0.073, 11.788], [7.498, 3.665, 12.565], [2.02, 3.446, 9.3], [5.764, 5.6, 12.915], [3.913, 1.186, 6.517], [8.017, 7.834, 11.67], [6.385, 3.827, 9.533], [6.879, 8.323, 12.701], [4.378, 6.115, 15.018], [9.46, 9.825, 6.299], [6.681, 5.103, 10.485], [7.665, 1.368, 8.13], [1.809, 9.397, 6.04], [7.958, 7.872, 10.03], [6.841, 5.403, 7.022], [6.835, 9.361, 8.049], [9.146, 8.963, 12.141], [0.938, 2.443, 9.902], [6.793, 7.977, 8.904], [0.389, 10.054, 5.515], [3.007, 0.001, 5.808], [4.205, 1.011, 11.965], [3.948, 2.685, 5.799], [3.379, 4.307, 9.14], [1.074, 7.456, 8.243], [0.328, 6.162, 5.478], [9.141, 1.09, 8.805], [9.542, 6.713, 6.356], [4.584, 9.902, 11.864], [3.537, 4.511, 7.572], [3.9, 1.417, 10.445], [5.53, 1.805, 12.461], [1.602, 6.028, 12.206], [3.166, 1.264, 7.963], [1.465, 8.93, 7.603], [0.836, 2.756, 11.49], [3.413, 7.734, 11.464], [2.218, 7.992, 5.278], [0.25, 0.397, 12.333], [7.028, 2.23, 11.927], [8.254, 5.712, 6.243], [1.442, 0.891, 9.798], [6.946, 0.243, 7.179], [1.152, 1.692, 12.684], [9.865, 8.73, 23.295], [2.862, 2.233, 21.726], [8.11, 4.637, 23.721], [8.114, 0.822, 22.206], [9.86, 2.235, 21.723], [4.612, 0.822, 22.209], [4.336, 5.633, 17.107], [8.178, 0.816, 19.972], [2.862, 7.48, 21.71], [1.113, 9.874, 23.727], [6.548, 0.924, 17.461], [8.116, 9.879, 23.727], [9.864, 4.953, 21.907], [6.364, 8.731, 23.299], [6.362, 10.207, 21.917], [1.115, 6.068, 22.189], [3.709, 9.159, 15.248], [8.621, 8.952, 16.621], [4.61, 9.878, 23.732], [6.082, 8.994, 18.156], [9.868, 7.481, 21.707], [2.864, 3.486, 23.308], [6.363, 3.489, 23.303], [8.111, 2.193, 23.678], [2.932, 0.332, 19.443], [9.862, 3.487, 23.305], [9.865, 10.207, 21.911], [8.567, 3.476, 19.229], [5.106, 9.976, 16.546], [2.114, 8.968, 16.441], [4.615, 2.191, 23.683], [9.61, 5.734, 17.574], [6.557, 7.334, 19.364], [1.113, 0.822, 22.205], [10.113, 1.338, 15.767], [0.571, 8.522, 17.779], [1.113, 7.432, 23.665], [9.697, 5.125, 19.465], [1.114, 4.631, 23.723], [9.987, 7.412, 16.567], [0.763, 2.304, 14.11], [8.67, 6.974, 15.025], [6.363, 4.954, 21.901], [8.116, 7.438, 23.66], [6.358, 2.233, 21.722], [2.865, 4.951, 21.909], [2.814, 7.022, 19.517], [8.114, 6.071, 22.187], [1.222, 0.173, 15.845], [4.615, 4.635, 23.723], [5.984, 4.048, 15.003], [2.863, 8.729, 23.297], [9.53, 0.872, 17.73], [8.068, 8.867, 14.557], [1.109, 2.188, 23.68], [8.173, 2.688, 15.913], [8.298, 8.533, 19.418], [5.743, 3.575, 17.546], [6.365, 7.484, 21.708], [2.919, 2.082, 18.258], [2.388, 8.918, 19.617], [0.677, 2.928, 16.702], [0.968, 0.752, 20.042], [6.23, 6.237, 17.652], [4.617, 7.438, 23.66], [4.726, 6.614, 20.02], [7.93, 10.02, 18.216], [2.863, 10.206, 21.914], [0.932, 6.314, 20.007], [4.677, 0.814, 20.112], [4.614, 6.07, 22.188], [9.818, 1.926, 19.461], [0.652, 3.616, 19.361], [8.021, 6.037, 20.066], [1.135, 7.384, 15.454], [3.407, 10.159, 17.597], [2.795, 1.26, 12.801], [2.936, 4.246, 16.298], [4.986, 1.296, 15.479], [6.328, 2.381, 19.513], [6.345, 2.452, 16.214], [9.022, 0.099, 14.629], [1.87, 5.421, 14.264], [3.084, 5.033, 18.664], [10.544, 8.811, 19.958], [3.349, 7.315, 17.497], [1.986, 3.567, 17.916], [7.754, 5.162, 16.258], [6.27, 9.07, 15.183], [4.822, 8.057, 13.68], [2.867, 2.142, 15.16]]}, "run_times": ["melt and quench of 2 cells with the learned potential PET-MAD, 64 runs (163 atoms): 3,437 to 7,328 s each on 4 vCPUs (AMD EPYC).", "r²SCAN relaxation, 128 runs (163 atoms): 124 to 927 s each on 16 vCPUs (AMD EPYC, Intel Xeon).", "HSE06 single point, 4 runs (163 atoms): 582 to 1,084 s each on 16 vCPUs (AMD EPYC, Intel Xeon)."]}